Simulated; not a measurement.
{"formula": "Hf10RuSb5", "space_group": "I422", "property": "Mössbauer parameters", "of": {"nucleus": "121Sb"}, "method": {"name": "r²SCAN", "program": "dft", "known_error": "In our tests its isomer shifts missed 16 measured ones by 0.5 mm/s on average, and its quadrupole couplings missed 83 measured ones of various elements, three of them Sb's, by 10% in the median."}, "notes": ["The parameters are for atoms at rest. Velocities are for the γ ray of 37.13 keV. The coupling is eQVzz, for the ground level's tabulated quadrupole moment Q of −543 mb (Stone, IAEA, INDC(NDS)-0833, 2021). A site's number counts its element's sites in the structure's order.", "The isomer shift is against InSb, from the density at the nucleus by a straight line that is fitted to the measured shifts of 16 sites. In our tests that line put InSb itself at +0.47 mm/s, and not at zero. How well it ranks similar crystals hasn't been tested.", "Spin–orbit coupling is left out, which can move the gradients at and beside Hf and Sb. In our tests it moved some heavy elements' by next to nothing, and Bi's in Bi₂Se₃ by over half."], "values": {"sites": {"Sb1": {"isomer_shift_mm_per_s": 3.11, "quadrupole_coupling_mm_per_s": -2.52, "Vzz_1e21_V_per_m2": 5.74, "asymmetry": 0, "Vzz_axis": "along c (towards a neighbouring Ru)"}, "Sb2": {"isomer_shift_mm_per_s": 2.41, "quadrupole_coupling_mm_per_s": -6.38, "Vzz_1e21_V_per_m2": 14.6, "asymmetry": 0.61, "Vzz_axis": "at 61° to its shortest bond (to Hf)"}}, "mean_isomer_shift_mm_per_s": 2.55}, "structure": {"cell": {"a": 10.97, "c": 5.589}, "sites": [["Hf", "4c", 0, 0.5, 0], ["Hf", "16k", 0.075, 0.2166, 0.2438], ["Ru", "2a", 0, 0, 0], ["Sb", "2b", 0, 0, 0.5], ["Sb", "8j", 0.1641, 0.6641, 0.25]], "relaxed_in": "r²SCAN", "starting_structure": "a calculated one, made by putting other elements into a structure from the Materials Project or the Crystallography Open Database and relaxing it with the learned potential PET-OMat"}, "ground_state": {"method": "r²SCAN", "program": "dft", "energy_above_hull_meV_per_atom": 23, "magnetic_order": "none"}, "notes_on_the_results": {"notes": ["By Löwdin's projections, Sb1's valence shell holds 1.36 s and 3.58 p electrons, of which the p orbital along the axis of Vzz holds 1.16 electrons, and the two across it 1.21 each on average; Sb2's valence shell holds 1.42 s and 3.66 p electrons, of which the p orbital along the axis of Vzz holds 1.17 electrons, and the two across it 1.24 each on average. These counts move charge from anions to cations, so they compare only between sites with like neighbours, and to about 0.03 electron. In our tests an imbalance of under 0.2 electron followed the gradient poorly. In a few test crystals an s electron was worth about −19 mm/s of shift, and a p electron +1."]}, "run_times": {"this_property": ["r²SCAN single point with electric field gradients, 2 runs (16 atoms): 33 s (320 k-points) and 75 s (648 k-points) on 16 vCPUs (Intel Xeon).", "r²SCAN single point (16 atoms, 320 k-points): 63 s on 16 vCPUs (Intel Xeon).", "Together these used 46 vCPU-minutes."]}}